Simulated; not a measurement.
{"formula": "NaAu3ZrSe4", "space_group": "P-43m", "property": "band gap", "method": {"name": "HSE06, without phonons or spin–orbit coupling, but for the values that name the coupling", "program": "dft", "known_error": "In our tests on 27 semiconductors to which it gave under 1 eV, HSE06 missed the measured gap by 0.2 eV on average."}, "notes": ["The change that spin–orbit coupling makes to the gap is from HSE06 made self-consistent with it."], "structure": {"cell": {"a": 6.188}, "sites": [["Na", "1a", 0, 0, 0], ["Au", "3c", 0, 0.5, 0.5], ["Zr", "1b", 0.5, 0.5, 0.5], ["Se", "4e", 0.2608, 0.2608, 0.2608]], "relaxed_in": "r²SCAN+rVV10", "starting_structure": "a calculated one from the Open Quantum Materials Database"}, "values": {"band_gap_eV": 0.95, "gap_type": "indirect", "valence_top_at": "R", "conduction_bottom_at": "Γ", "least_direct_gap_eV": 1.16, "least_direct_gap_at": "Γ", "band_gap_with_spin_orbit_eV": 0.91, "least_direct_gap_with_spin_orbit_eV": 1.0}, "ground_state": {"method": "r²SCAN+rVV10", "program": "dft", "energy_above_hull_meV_per_atom": 173, "band_gap_eV": 0.32, "band_gap_with_spin_orbit_eV": 0.25, "magnetic_order": "none"}, "notes_on_the_results": {"notes": ["The coupling changes the ground state's gap by at most a third, and on average narrows its direct gaps by under a third of the least one, so the bands are taken not to be inverted by it."]}, "run_times": {"this_property": ["HSE06 single point with band energies (9 atoms, 54 k-points, bands at 1 k-point): 31 s on 16 vCPUs (Intel Xeon).", "HSE06+SOC single point (9 atoms, 54 k-points): 4.2 min on 16 vCPUs (Intel Xeon).", "HSE06+SOC single point with band energies (9 atoms, 54 k-points, bands at 2 k-points): 2.4 min on 32 vCPUs (Intel Xeon).", "Together these used 2.5 vCPU-hours."]}}